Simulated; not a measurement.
{"material": "monolayer GaSe on Co(10-10)", "family": "contacts to monolayer semiconductors", "design": {"channel": "GaSe", "contact": "Co", "face": "(10-10)"}, "system": "monolayer GaSe on Co(10-10)", "channel": "GaSe", "contact": "Co", "contact_structure": "hcp", "contact_face": "(10-10)", "method": "One unstrained sheet on a slab of the contact, relaxed in r²SCAN+rVV10 by our DFT code, with 0.1 eV of Gaussian smearing, from a structure that the learned potential PET-MAD had chosen and relaxed. The free sheet's HSE06 band edges, with spin–orbit shifts from r²SCAN in VASP, are placed by the electrostatic potential at the sheet's innermost atoms. The values are the cells' weighted mean.", "check_against_measurements": {"summary": "Against published spectra of 18 monolayers on clean conductors (such as those of Bruix et al.), hole barriers were 0.20 eV off (root mean square, and 0.64 at worst), and the change from one channel to another 0.13 eV off, while three monolayer transistors' electron barriers (Xing et al. and Liu et al.) were 0.16 to 0.63 eV under the calculated ones. The change from one contact to another is much less sure: in those spectra it was 0.23 eV off, no better than predicting no change (0.20), and in devices, mostly of thicker flakes that were calculated as one sheet, it was 0.34 eV off against 0.42, a gain that rests on one laboratory's series, with only 5 of 14 large calculated changes measured at half their size or more. One more measured contact gave no result, as its relaxation didn't settle. A later comparison, with one spectrum each of MoSSe, WSSe, PtTe₂, phosphorene, arsenene and PbI₂ (such as that of Sakano et al.), was worse: their hole barriers were 0.38 eV off (0.73 for phosphorene), and a change of channel 0.41 eV, against 0.73 for predicting none. Beyond those, only the dichalcogenides of Mo and W, PtSe₂, InSe and GaSe were compared. The other properties, the metallic compounds and most of the other contacts weren't.", "properties": {"electron barrier": {"bar": "missed, with an error of 0.23 eV in a change of contact in spectra, against 0.20 for predicting no change, though it met the bar in devices and, over all the spectra, for a change of channel", "least_change_taken_as_resolved": "0.45 eV"}, "hole barrier": {"bar": "missed, with an error of 0.23 eV in a change of contact in spectra, against 0.20 for predicting no change, though it met the bar in devices and, over all the spectra, for a change of channel", "least_change_taken_as_resolved": "0.45 eV"}}, "failed": {"a barrier's change between two contacts, against spectra": "an error in a change of 0.23 eV, against a bar of 0.40 and 0.20 for predicting no change, though it beat that against devices"}}, "limits": "This is an ideal, clean and static contact to an undoped sheet, unlike a metal that is evaporated straight onto one. The free sheet's edges are moved rigidly, which leaves out the contact's screening of the gap and the mixing of their states. Barriers read from transistors can be far lower. Only pure Fe, Co and Ni have spin, and no charge density wave is looked for, though a contact's free top layer can relax into one. The sheet can shift one thin slab's work function by up to about 0.3 eV.", "caution": "Some of these results are doubtful; see the notes after them.", "definitions": "The electron barrier is the sheet's conduction edge less the Fermi level, and the hole barrier the Fermi level less its valence edge. The spacing is between the two facing planes of atoms. The work of separation parts the two without letting either relax.", "free_sheet": {"structure": "GaSe type", "lattice_A": [3.75, 3.75], "ionisation_energy_eV": 6.312, "electron_affinity_eV": 3.324}, "values": {"electron_barrier_eV": 0.759, "hole_barrier_eV": 2.229, "work_function_of_slab_underside_eV": 4.836, "vacuum_level_change_on_adding_sheet_eV": -0.731, "rigid_work_of_separation_J_per_m2": 0.815, "spacing_between_outer_planes_A": 2.264}, "cells": [{"contact_thickness": "8 planes", "contact_strains": [0.0233, -0.0345], "area_A2": 97.44, "weight": 0.5, "values": {"electron_barrier_eV": 0.761, "hole_barrier_eV": 2.227, "work_function_of_slab_underside_eV": 4.856, "vacuum_level_change_on_adding_sheet_eV": -0.75, "rigid_work_of_separation_J_per_m2": 0.823, "spacing_between_outer_planes_A": 2.257}, "largest_force_eV_per_A": 0.025, "structure_from_learned_potential": {"cell_A": [[-0.0, 6.496, 0.0], [-15.001, 0.0, 0.0], [0.0, 0.0, 27.667]], "symbols": ["Ga", "Ga", "Se", "Se", "Ga", "Ga", "Se", "Se", "Ga", "Ga", "Se", "Se", "Ga", "Ga", "Se", "Se", "Ga", "Ga", "Se", "Se", "Ga", "Ga", "Se", "Se", "Ga", "Ga", "Se", "Se", "Ga", "Ga", "Se", "Se", "Co", "Co", "Co", "Co", "Co", "Co", "Co", "Co", "Co", "Co", "Co", "Co", "Co", "Co", "Co", "Co", "Co", "Co", "Co", "Co", "Co", "Co", "Co", "Co", "Co", "Co", "Co", "Co", "Co", "Co", "Co", "Co", "Co", "Co", "Co", "Co", "Co", "Co", "Co", "Co", "Co", "Co", "Co", "Co", "Co", "Co", "Co", "Co", "Co", "Co", "Co", "Co", "Co", "Co", "Co", "Co", "Co", "Co", "Co", "Co", "Co", "Co", "Co", "Co", "Co", "Co", "Co", "Co", "Co", "Co", "Co", "Co", "Co", "Co", "Co", "Co", "Co", "Co", "Co", "Co"], "positions_A": [[-25.598, 6.977, 19.345], [-25.614, 7.038, 16.8], [-25.572, 9.116, 20.584], [-25.5, 9.121, 15.273], [-27.405, 10.222, 19.377], [-27.241, 10.168, 16.879], [-27.414, 12.353, 20.619], [-27.388, 12.292, 15.506], [-21.851, 6.954, 19.38], [-21.926, 6.97, 16.912], [-21.855, 9.144, 20.517], [-21.87, 9.22, 15.888], [-23.761, 10.241, 19.357], [-23.88, 10.306, 16.87], [-23.725, 12.392, 20.561], [-23.723, 12.443, 15.486], [-18.058, 6.9, 19.449], [-18.02, 6.871, 16.972], [-18.064, 9.11, 20.556], [-18.035, 9.106, 15.946], [-19.951, 10.24, 19.429], [-19.946, 10.276, 16.983], [-19.976, 12.391, 20.617], [-19.997, 12.439, 15.728], [-14.311, 6.88, 19.462], [-14.191, 6.769, 16.992], [-14.281, 9.094, 20.556], [-14.19, 8.978, 15.896], [-16.155, 10.2, 19.435], [-16.067, 10.171, 16.977], [-16.194, 12.335, 20.668], [-16.147, 12.301, 15.706], [-1.513, 4.576, 13.679], [-5.942, 5.168, 13.675], [-3.006, 2.6, 13.694], [-0.07, 0.034, 13.684], [-10.494, 5.848, 13.7], [-7.41, 3.178, 13.7], [-4.495, 0.621, 13.675], [-12.006, 3.89, 13.722], [-8.977, 1.298, 13.688], [-13.595, 2.024, 13.711], [-14.256, 4.238, 13.076], [-3.734, 4.86, 13.069], [-0.78, 2.291, 13.072], [-12.781, 6.191, 13.191], [-8.22, 5.504, 13.17], [-5.223, 2.909, 13.069], [-2.27, 0.34, 13.066], [-9.72, 3.563, 13.103], [-6.736, 0.964, 13.066], [-11.281, 1.63, 13.102], [-0.75, 5.521, 11.69], [-5.25, 6.171, 11.69], [-2.25, 3.573, 11.69], [-14.251, 0.974, 11.69], [-9.751, 0.325, 11.69], [-6.75, 4.222, 11.69], [-3.75, 1.624, 11.69], [-11.251, 4.872, 11.69], [-8.25, 2.274, 11.69], [-12.751, 2.923, 11.69], [-13.501, 5.196, 11.028], [-3.0, 5.846, 11.028], [0.0, 3.248, 11.028], [-12.001, 0.65, 11.028], [-7.5, 6.496, 11.028], [-4.5, 3.897, 11.028], [-1.5, 1.299, 11.028], [-9.001, 4.547, 11.028], [-6.0, 1.949, 11.028], [-10.501, 2.598, 11.028], [0.0, 6.496, 9.614], [-4.5, 0.65, 9.614], [-1.5, 4.547, 9.614], [-13.501, 1.949, 9.614], [-9.001, 1.299, 9.614], [-6.0, 5.196, 9.614], [-3.0, 2.598, 9.614], [-10.501, 5.846, 9.614], [-7.5, 3.248, 9.614], [-12.001, 3.897, 9.614], [-12.751, 6.171, 8.972], [-2.25, 0.325, 8.972], [-14.251, 4.222, 8.972], [-11.251, 1.624, 8.972], [-6.75, 0.974, 8.972], [-3.75, 4.872, 8.972], [-0.75, 2.274, 8.972], [-8.25, 5.521, 8.972], [-5.25, 2.923, 8.972], [-9.751, 3.573, 8.972], [-14.251, 0.974, 7.526], [-3.75, 1.624, 7.526], [-0.75, 5.521, 7.526], [-12.751, 2.923, 7.526], [-8.25, 2.274, 7.526], [-5.25, 6.171, 7.526], [-2.25, 3.573, 7.526], [-9.751, 0.325, 7.526], [-6.75, 4.222, 7.526], [-11.251, 4.872, 7.526], [-12.001, 0.65, 7.0], [-1.5, 1.299, 7.0], [-13.501, 5.196, 7.0], [-10.501, 2.598, 7.0], [-6.0, 1.949, 7.0], [-3.0, 5.846, 7.0], [0.0, 3.248, 7.0], [-7.5, 6.496, 7.0], [-4.5, 3.897, 7.0], [-9.001, 4.547, 7.0]]}, "structure_after_dft": {"cell_A": [[-0.0, 6.496, 0.0], [-15.001, 0.0, 0.0], [0.0, 0.0, 27.667]], "symbols": ["Ga", "Ga", "Se", "Se", "Ga", "Ga", "Se", "Se", "Ga", "Ga", "Se", "Se", "Ga", "Ga", "Se", "Se", "Ga", "Ga", "Se", "Se", "Ga", "Ga", "Se", "Se", "Ga", "Ga", "Se", "Se", "Ga", "Ga", "Se", "Se", "Co", "Co", "Co", "Co", "Co", "Co", "Co", "Co", "Co", "Co", "Co", "Co", "Co", "Co", "Co", "Co", "Co", "Co", "Co", "Co", "Co", "Co", "Co", "Co", "Co", "Co", "Co", "Co", "Co", "Co", "Co", "Co", "Co", "Co", "Co", "Co", "Co", "Co", "Co", "Co", "Co", "Co", "Co", "Co", "Co", "Co", "Co", "Co", "Co", "Co", "Co", "Co", "Co", "Co", "Co", "Co", "Co", "Co", "Co", "Co", "Co", "Co", "Co", "Co", "Co", "Co", "Co", "Co", "Co", "Co", "Co", "Co", "Co", "Co", "Co", "Co", "Co", "Co", "Co", "Co"], "positions_A": [[-25.658, 6.999, 19.71], [-25.68, 7.027, 17.26], [-25.615, 9.148, 20.902], [-25.641, 9.183, 15.984], [-27.488, 10.223, 19.745], [-27.467, 10.23, 17.306], [-27.497, 12.383, 20.914], [-27.484, 12.35, 15.992], [-21.913, 6.984, 19.66], [-21.96, 7.017, 17.212], [-21.89, 9.155, 20.812], [-21.934, 9.23, 16.077], [-23.786, 10.257, 19.694], [-23.834, 10.308, 17.252], [-23.767, 12.413, 20.861], [-23.847, 12.463, 15.954], [-18.125, 6.93, 19.673], [-18.107, 6.906, 17.223], [-18.124, 9.121, 20.795], [-18.102, 9.123, 16.125], [-20.006, 10.237, 19.675], [-20.009, 10.263, 17.24], [-20.03, 12.399, 20.829], [-20.074, 12.436, 15.977], [-14.374, 6.936, 19.738], [-14.336, 6.896, 17.293], [-14.365, 9.114, 20.886], [-14.287, 9.054, 16.092], [-16.208, 10.202, 19.699], [-16.17, 10.188, 17.254], [-16.268, 12.357, 20.876], [-16.215, 12.328, 15.971], [-1.502, 4.574, 13.75], [-5.975, 5.196, 13.754], [-3.007, 2.606, 13.789], [-0.032, 0.01, 13.746], [-10.474, 5.836, 13.765], [-7.447, 3.203, 13.79], [-4.506, 0.641, 13.75], [-11.958, 3.872, 13.774], [-9.014, 1.304, 13.735], [-13.56, 2.001, 13.792], [-14.247, 4.218, 13.039], [-3.733, 4.859, 13.036], [-0.784, 2.275, 13.045], [-12.762, 6.172, 13.114], [-8.216, 5.504, 13.075], [-5.23, 2.913, 13.039], [-2.275, 0.335, 13.036], [-9.711, 3.568, 13.045], [-6.745, 0.967, 13.028], [-11.283, 1.616, 13.05], [-0.75, 5.521, 11.666], [-5.25, 6.171, 11.666], [-2.25, 3.573, 11.666], [-14.251, 0.974, 11.666], [-9.751, 0.325, 11.666], [-6.75, 4.222, 11.666], [-3.75, 1.624, 11.666], [-11.251, 4.872, 11.666], [-8.25, 2.274, 11.666], [-12.751, 2.923, 11.666], [-13.501, 5.196, 10.926], [-3.0, 5.846, 10.926], [0.0, 3.248, 10.926], [-12.001, 0.65, 10.926], [-7.5, 6.496, 10.926], [-4.5, 3.897, 10.926], [-1.5, 1.299, 10.926], [-9.001, 4.547, 10.926], [-6.0, 1.949, 10.926], [-10.501, 2.598, 10.926], [0.0, 6.496, 9.497], [-4.5, 0.65, 9.497], [-1.5, 4.547, 9.497], [-13.501, 1.949, 9.497], [-9.001, 1.299, 9.497], [-6.0, 5.196, 9.497], [-3.0, 2.598, 9.497], [-10.501, 5.846, 9.497], [-7.5, 3.248, 9.497], [-12.001, 3.897, 9.497], [-12.751, 6.171, 8.759], [-2.25, 0.325, 8.759], [-14.251, 4.222, 8.759], [-11.251, 1.624, 8.759], [-6.75, 0.974, 8.759], [-3.75, 4.872, 8.759], [-0.75, 2.274, 8.759], [-8.25, 5.521, 8.759], [-5.25, 2.923, 8.759], [-9.751, 3.573, 8.759], [-14.251, 0.974, 7.341], [-3.75, 1.624, 7.341], [-0.75, 5.521, 7.341], [-12.751, 2.923, 7.341], [-8.25, 2.274, 7.341], [-5.25, 6.171, 7.341], [-2.25, 3.573, 7.341], [-9.751, 0.325, 7.341], [-6.75, 4.222, 7.341], [-11.251, 4.872, 7.341], [-12.001, 0.65, 6.691], [-1.5, 1.299, 6.691], [-13.501, 5.196, 6.691], [-10.501, 2.598, 6.691], [-6.0, 1.949, 6.691], [-3.0, 5.846, 6.691], [0.0, 3.248, 6.691], [-7.5, 6.496, 6.691], [-4.5, 3.897, 6.691], [-9.001, 4.547, 6.691]]}}, {"contact_thickness": "10 planes", "contact_strains": [0.0233, -0.0345], "area_A2": 97.44, "weight": 0.5, "values": {"electron_barrier_eV": 0.756, "hole_barrier_eV": 2.231, "work_function_of_slab_underside_eV": 4.816, "vacuum_level_change_on_adding_sheet_eV": -0.712, "rigid_work_of_separation_J_per_m2": 0.806, "spacing_between_outer_planes_A": 2.27}, "largest_force_eV_per_A": 0.033, "structure_from_learned_potential": {"cell_A": [[-0.0, 6.496, 0.0], [-15.001, 0.0, 0.0], [0.0, 0.0, 29.75]], "symbols": ["Ga", "Ga", "Se", "Se", "Ga", "Ga", "Se", "Se", "Ga", "Ga", "Se", "Se", "Ga", "Ga", "Se", "Se", "Ga", "Ga", "Se", "Se", "Ga", "Ga", "Se", "Se", "Ga", "Ga", "Se", "Se", "Ga", "Ga", "Se", "Se", "Co", "Co", "Co", "Co", "Co", "Co", "Co", "Co", "Co", "Co", "Co", "Co", "Co", "Co", "Co", "Co", "Co", "Co", "Co", "Co", "Co", "Co", "Co", "Co", "Co", "Co", "Co", "Co", "Co", "Co", "Co", "Co", "Co", "Co", "Co", "Co", "Co", "Co", "Co", "Co", "Co", "Co", "Co", "Co", "Co", "Co", "Co", "Co", "Co", "Co", "Co", "Co", "Co", "Co", "Co", "Co", "Co", "Co", "Co", "Co", "Co", "Co", "Co", "Co", "Co", "Co", "Co", "Co", "Co", "Co", "Co", "Co", "Co", "Co", "Co", "Co", "Co", "Co", "Co", "Co", "Co", "Co", "Co", "Co", "Co", "Co", "Co", "Co", "Co", "Co", "Co", "Co", "Co", "Co", "Co", "Co", "Co", "Co", "Co", "Co"], "positions_A": [[-25.6, 6.974, 21.429], [-25.615, 7.038, 18.881], [-25.571, 9.114, 22.667], [-25.498, 9.119, 17.35], [-27.406, 10.22, 21.462], [-27.239, 10.169, 18.963], [-27.414, 12.351, 22.707], [-27.388, 12.29, 17.583], [-21.852, 6.954, 21.463], [-21.928, 6.969, 18.995], [-21.855, 9.142, 22.6], [-21.869, 9.219, 17.972], [-23.761, 10.239, 21.439], [-23.883, 10.304, 18.951], [-23.725, 12.39, 22.644], [-23.723, 12.442, 17.566], [-18.06, 6.9, 21.534], [-18.02, 6.868, 19.058], [-18.063, 9.111, 22.64], [-18.034, 9.103, 18.03], [-19.95, 10.239, 21.513], [-19.944, 10.273, 19.068], [-19.978, 12.391, 22.701], [-19.997, 12.436, 17.814], [-14.31, 6.879, 21.547], [-14.188, 6.766, 19.076], [-14.283, 9.093, 22.64], [-14.188, 8.976, 17.981], [-16.155, 10.199, 21.516], [-16.065, 10.169, 19.06], [-16.194, 12.334, 22.75], [-16.146, 12.3, 17.791], [-1.514, 4.577, 15.764], [-5.942, 5.166, 15.761], [-3.006, 2.599, 15.778], [-0.07, 0.035, 15.769], [-10.495, 5.848, 15.786], [-7.41, 3.177, 15.786], [-4.494, 0.62, 15.76], [-12.006, 3.89, 15.813], [-8.978, 1.298, 15.774], [-13.595, 2.024, 15.797], [-14.256, 4.237, 15.152], [-3.734, 4.86, 15.144], [-0.779, 2.292, 15.147], [-12.78, 6.189, 15.263], [-8.222, 5.504, 15.244], [-5.224, 2.909, 15.145], [-2.269, 0.339, 15.14], [-9.722, 3.563, 15.177], [-6.736, 0.964, 15.141], [-11.281, 1.63, 15.176], [-0.75, 5.521, 13.782], [-5.25, 6.171, 13.782], [-2.25, 3.573, 13.782], [-14.251, 0.974, 13.782], [-9.751, 0.325, 13.782], [-6.75, 4.222, 13.782], [-3.75, 1.624, 13.782], [-11.251, 4.872, 13.782], [-8.25, 2.274, 13.782], [-12.751, 2.923, 13.782], [-13.501, 5.196, 13.106], [-3.0, 5.846, 13.106], [0.0, 3.248, 13.106], [-12.001, 0.65, 13.106], [-7.5, 6.496, 13.106], [-4.5, 3.897, 13.106], [-1.5, 1.299, 13.106], [-9.001, 4.547, 13.106], [-6.0, 1.949, 13.106], [-10.501, 2.598, 13.106], [0.0, 6.496, 11.695], [-4.5, 0.65, 11.695], [-1.5, 4.547, 11.695], [-13.501, 1.949, 11.695], [-9.001, 1.299, 11.695], [-6.0, 5.196, 11.695], [-3.0, 2.598, 11.695], [-10.501, 5.846, 11.695], [-7.5, 3.248, 11.695], [-12.001, 3.897, 11.695], [-12.751, 6.171, 11.031], [-2.25, 0.325, 11.031], [-14.251, 4.222, 11.031], [-11.251, 1.624, 11.031], [-6.75, 0.974, 11.031], [-3.75, 4.872, 11.031], [-0.75, 2.274, 11.031], [-8.25, 5.521, 11.031], [-5.25, 2.923, 11.031], [-9.751, 3.573, 11.031], [-14.251, 0.974, 9.621], [-3.75, 1.624, 9.621], [-0.75, 5.521, 9.621], [-12.751, 2.923, 9.621], [-8.25, 2.274, 9.621], [-5.25, 6.171, 9.621], [-2.25, 3.573, 9.621], [-9.751, 0.325, 9.621], [-6.75, 4.222, 9.621], [-11.251, 4.872, 9.621], [-12.001, 0.65, 8.966], [-1.5, 1.299, 8.966], [-13.501, 5.196, 8.966], [-10.501, 2.598, 8.966], [-6.0, 1.949, 8.966], [-3.0, 5.846, 8.966], [0.0, 3.248, 8.966], [-7.5, 6.496, 8.966], [-4.5, 3.897, 8.966], [-9.001, 4.547, 8.966], [-13.501, 1.949, 7.534], [-3.0, 2.598, 7.534], [0.0, 6.496, 7.534], [-12.001, 3.897, 7.534], [-7.5, 3.248, 7.534], [-4.5, 0.65, 7.534], [-1.5, 4.547, 7.534], [-9.001, 1.299, 7.534], [-6.0, 5.196, 7.534], [-10.501, 5.846, 7.534], [-11.251, 1.624, 7.0], [-0.75, 2.274, 7.0], [-12.751, 6.171, 7.0], [-9.751, 3.573, 7.0], [-5.25, 2.923, 7.0], [-2.25, 0.325, 7.0], [-14.251, 4.222, 7.0], [-6.75, 0.974, 7.0], [-3.75, 4.872, 7.0], [-8.25, 5.521, 7.0]]}, "structure_after_dft": {"cell_A": [[-0.0, 6.496, 0.0], [-15.001, 0.0, 0.0], [0.0, 0.0, 29.75]], "symbols": ["Ga", "Ga", "Se", "Se", "Ga", "Ga", "Se", "Se", "Ga", "Ga", "Se", "Se", "Ga", "Ga", "Se", "Se", "Ga", "Ga", "Se", "Se", "Ga", "Ga", "Se", "Se", "Ga", "Ga", "Se", "Se", "Ga", "Ga", "Se", "Se", "Co", "Co", "Co", "Co", "Co", "Co", "Co", "Co", "Co", "Co", "Co", "Co", "Co", "Co", "Co", "Co", "Co", "Co", "Co", "Co", "Co", "Co", "Co", "Co", "Co", "Co", "Co", "Co", "Co", "Co", "Co", "Co", "Co", "Co", "Co", "Co", "Co", "Co", "Co", "Co", "Co", "Co", "Co", "Co", "Co", "Co", "Co", "Co", "Co", "Co", "Co", "Co", "Co", "Co", "Co", "Co", "Co", "Co", "Co", "Co", "Co", "Co", "Co", "Co", "Co", "Co", "Co", "Co", "Co", "Co", "Co", "Co", "Co", "Co", "Co", "Co", "Co", "Co", "Co", "Co", "Co", "Co", "Co", "Co", "Co", "Co", "Co", "Co", "Co", "Co", "Co", "Co", "Co", "Co", "Co", "Co", "Co", "Co", "Co", "Co"], "positions_A": [[-25.644, 6.996, 21.856], [-25.663, 7.012, 19.411], [-25.602, 9.147, 23.045], [-25.625, 9.165, 18.145], [-27.474, 10.219, 21.885], [-27.454, 10.217, 19.45], [-27.487, 12.38, 23.053], [-27.463, 12.336, 18.142], [-21.901, 6.983, 21.792], [-21.945, 7.01, 19.345], [-21.873, 9.152, 22.948], [-21.923, 9.22, 18.207], [-23.772, 10.254, 21.836], [-23.814, 10.293, 19.397], [-23.751, 12.412, 23.0], [-23.834, 12.447, 18.107], [-18.114, 6.926, 21.795], [-18.094, 6.902, 19.345], [-18.112, 9.118, 22.916], [-18.089, 9.119, 18.252], [-19.996, 10.235, 21.801], [-19.999, 10.257, 19.366], [-20.015, 12.397, 22.955], [-20.062, 12.43, 18.104], [-14.36, 6.933, 21.869], [-14.32, 6.887, 19.426], [-14.356, 9.112, 23.017], [-14.269, 9.044, 18.229], [-16.195, 10.201, 21.822], [-16.155, 10.183, 19.379], [-16.258, 12.354, 23.0], [-16.198, 12.325, 18.098], [-1.502, 4.573, 15.875], [-5.976, 5.196, 15.881], [-3.006, 2.605, 15.913], [-0.032, 0.01, 15.873], [-10.474, 5.836, 15.895], [-7.447, 3.204, 15.916], [-4.507, 0.641, 15.877], [-11.96, 3.876, 15.896], [-9.014, 1.305, 15.859], [-13.56, 2.0, 15.918], [-14.247, 4.22, 15.166], [-3.732, 4.86, 15.164], [-0.782, 2.275, 15.17], [-12.764, 6.174, 15.235], [-8.215, 5.508, 15.2], [-5.229, 2.916, 15.164], [-2.275, 0.335, 15.163], [-9.711, 3.571, 15.171], [-6.746, 0.969, 15.155], [-11.285, 1.616, 15.178], [-0.75, 5.521, 13.794], [-5.25, 6.171, 13.794], [-2.25, 3.573, 13.794], [-14.251, 0.974, 13.794], [-9.751, 0.325, 13.794], [-6.75, 4.222, 13.794], [-3.75, 1.624, 13.794], [-11.251, 4.872, 13.794], [-8.25, 2.274, 13.794], [-12.751, 2.923, 13.794], [-13.501, 5.196, 13.043], [-3.0, 5.846, 13.043], [0.0, 3.248, 13.043], [-12.001, 0.65, 13.043], [-7.5, 6.496, 13.043], [-4.5, 3.897, 13.043], [-1.5, 1.299, 13.043], [-9.001, 4.547, 13.043], [-6.0, 1.949, 13.043], [-10.501, 2.598, 13.043], [0.0, 6.496, 11.629], [-4.5, 0.65, 11.629], [-1.5, 4.547, 11.629], [-13.501, 1.949, 11.629], [-9.001, 1.299, 11.629], [-6.0, 5.196, 11.629], [-3.0, 2.598, 11.629], [-10.501, 5.846, 11.629], [-7.5, 3.248, 11.629], [-12.001, 3.897, 11.629], [-12.751, 6.171, 10.889], [-2.25, 0.325, 10.889], [-14.251, 4.222, 10.889], [-11.251, 1.624, 10.889], [-6.75, 0.974, 10.889], [-3.75, 4.872, 10.889], [-0.75, 2.274, 10.889], [-8.25, 5.521, 10.889], [-5.25, 2.923, 10.889], [-9.751, 3.573, 10.889], [-14.251, 0.974, 9.469], [-3.75, 1.624, 9.469], [-0.75, 5.521, 9.469], [-12.751, 2.923, 9.469], [-8.25, 2.274, 9.469], [-5.25, 6.171, 9.469], [-2.25, 3.573, 9.469], [-9.751, 0.325, 9.469], [-6.75, 4.222, 9.469], [-11.251, 4.872, 9.469], [-12.001, 0.65, 8.725], [-1.5, 1.299, 8.725], [-13.501, 5.196, 8.725], [-10.501, 2.598, 8.725], [-6.0, 1.949, 8.725], [-3.0, 5.846, 8.725], [0.0, 3.248, 8.725], [-7.5, 6.496, 8.725], [-4.5, 3.897, 8.725], [-9.001, 4.547, 8.725], [-13.501, 1.949, 7.313], [-3.0, 2.598, 7.313], [0.0, 6.496, 7.313], [-12.001, 3.897, 7.313], [-7.5, 3.248, 7.313], [-4.5, 0.65, 7.313], [-1.5, 4.547, 7.313], [-9.001, 1.299, 7.313], [-6.0, 5.196, 7.313], [-10.501, 5.846, 7.313], [-11.251, 1.624, 6.657], [-0.75, 2.274, 6.657], [-12.751, 6.171, 6.657], [-9.751, 3.573, 6.657], [-5.25, 2.923, 6.657], [-2.25, 0.325, 6.657], [-14.251, 4.222, 6.657], [-6.75, 0.974, 6.657], [-3.75, 4.872, 6.657], [-8.25, 5.521, 6.657]]}}], "notes_on_the_results": {"notes": ["some of the sheet's atoms lie about a bond's length from the contact's, so mixed states may lie in its gap"]}, "run_times": ["starting structure from the learned potential PET-MAD, 2 runs (112 to 132 atoms): 109 to 182 s each on 16 vCPUs (AMD EPYC).", "r²SCAN+rVV10 relaxation in our DFT code, 4 runs (112 to 132 atoms): 2,454 to 5,706 s each on 60 vCPUs (AMD EPYC, Intel Xeon).", "r²SCAN+rVV10 single point in our DFT code, 2 runs (112 to 132 atoms): 3,379 to 8,065 s each on 60 vCPUs (AMD EPYC, Intel Xeon).", "r²SCAN+rVV10 single points on the whole and its two parts in our DFT code, 2 runs (112 to 132 atoms): 1,425 to 2,099 s each on 60 vCPUs (AMD EPYC)."]}